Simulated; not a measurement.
{"formula": "InAsS3", "space_group": "Cmc2_1", "property": "point defect", "of": {"defect": "Mg on In's site"}, "method": {"name": "HSE06 supercell at one k-point, with the atoms held where r²SCAN+rVV10 left them after a search in PBEsol, and corrected for its size", "program": "VASP 6.6.1, with our DFT code for the band gap and the permittivities, and pydefect 0.10.1 for the correction"}, "notes": ["Charges from +1 to −1 were calculated, in a supercell of 50 atoms whose images lie 9.7 Å apart. There, at one mean-value k-point, away from Γ, VASP relaxed nine defect structures with PBEsol, and then, with r²SCAN+rVV10, the best at each charge that the defect held. A relaxation stops, often at its first step in the second functional, once it is predicted to gain under 4 meV more in the first or 8 meV in the second, and that gain is counted. One that runs out of steps may have up to 50 meV left. The size correction (after Kumagai and Oba) uses a static permittivity of 8 to 96 by axis.", "Only the nearest neighbours are listed, so longer bonds may be left out.", "A shallow level's depth isn't the hybrid's own, since the model takes its mass and permittivity from the study in r²SCAN.", "The remaining notes are on the crystal's structure and ground state.", "The gap in r²SCAN+rVV10 is typically 20 to 30% too narrow, by our tests."], "caution": "Some of these results are doubtful; see the notes after them.", "structure": {"cell": {"a": 3.692, "b": 18.704, "c": 6.313}, "sites": [["In", "4a", 0, 0.164, 0], ["As", "4a", 0, 0.3546, 0.001], ["S", "4a", 0, 0.0803, 0.3419], ["S", "4a", 0, 0.2505, 0.6501], ["S", "4a", 0, 0.4137, 0.3225]], "relaxed_in": "r²SCAN+rVV10", "starting_structure": "a calculated one from the Alexandria database"}, "values": {"host_band_gap_eV": 1.5, "stable_charges": [0, -1], "transition_levels": [{"charges": "0/-1", "above_valence_band_eV": 0.01, "below_conduction_band_eV": 1.49, "kind": "shallow acceptor"}]}, "ground_state": {"method": "r²SCAN+rVV10", "program": "our DFT code", "energy_above_hull_meV_per_atom": 40, "magnetic_order": "none"}, "notes_on_the_results": {"notes": ["VASP then ran HSE06 on two of the defect's structures and on the perfect cell, with the atoms held. Those are the states that were stable in r²SCAN or might become so, and the hybrid hasn't tested any other charge. The valence-band top is the perfect cell's highest level, moved by r²SCAN's step from its k-point to the true top, and the gap of 1.5 eV is HSE06's by our DFT code.", "As the Fermi level rises through the gap, the defect's charge goes from 0 to −1. (0/−1) is shallow: no deeper state of its hole was found, and a hydrogen-like model with a calculated band mass of 0.67 free-electron masses binds it by roughly 0.013 eV. No positive state was found to be stable in the gap.", "Counting from the valence-band top, the study from r²SCAN+rVV10's energies, in the same gap, has (0/−1) shallow, about 0.013 eV from the valence-band top by a hydrogen-like model.", "At a charge of −1, it has 6 S at 2.57 to 2.68 Å, where In had 6 S at 2.60 to 2.74 Å.", "In HSE06 some of the charge is in a band at a charge of 0, so that state is left out.", "These further numbers aren't settled. A state at a charge of 0 isn't counted, since some of the charge is in a band. If it is counted, then by HSE06's own states, at 0 and −1, (0/−1) lies 0.14 eV above the valence-band top. The energy of so spread a hole depends on the cell. At its one k-point, the perfect crystal's highest filled level lies 0.11 eV below the valence-band top, and the hole gains up to 0.12 eV by exchange with itself."], "on_the_method": {"known_error": "Only two deep acceptors' levels were checked, which were 0.06 and 0.13 eV deeper than measured."}}, "run_times": {"this_property": ["Our DFT code, r²SCAN single point, 2 runs (10 atoms): 10 s (40 k-points) and 15 s (200 k-points) on 4 vCPUs (AMD EPYC).", "Our DFT code, r²SCAN single point with band energies, 3 runs (10 atoms, 40 k-points): from 10 s (bands at 8 k-points) to 21 s (bands at 63 k-points) on 4 vCPUs (AMD EPYC), summing to 45 s.", "Our DFT code, HSE06 single point with band energies (10 atoms, 100 k-points, bands at 2 k-points): 2.2 min on 16 vCPUs (Intel Xeon).", "Our DFT code, r²SCAN single point with band energies (10 atoms, 135 k-points, bands at 4 k-points): 17 s on 4 vCPUs (Intel Xeon).", "Our DFT code, r²SCAN DFPT Γ-point phonons, permittivity and Born charges with their ground state (10 atoms, 60 k-points, 240-point k-mesh for the density and further k-points of its own for the field's response): 67 s on 16 vCPUs (Intel Xeon).", "pydefect, finite-size charge corrections, 9 runs: 2 to 4 s each on 4 vCPUs (Intel Xeon), summing to 25 s.", "Its runs, timed or not, include those on the perfect crystal, and the semilocal search for the defect's structures."]}}